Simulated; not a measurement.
{"formula": "KRhNpSe3", "space_group": "P2_1/m", "property": "orbital make-up of the electronic states", "method": {"name": "r²SCAN+rVV10, with Löwdin's projections of the states", "program": "our DFT code", "known_error": "In our tests on 61 crystals, our DFT code and VASP agreed within 0.05 eV on a centre and 1 point on a share nine times in ten, but another choice of orbitals often changes a share by 10 to 60% of itself, and typically moves a centre by 0.1 eV, or by 0.3 for an early metal's d and 0.7 for a metal's p."}, "notes": ["Our DFT code projects the states on free atoms' orbitals, made orthogonal by Löwdin's method, and our own script averages over energy, so counts and shares are approximate.", "A shell's centre is the mean energy of the middle 80% of its filled states, over all its element's atoms, and its marks are the means around their 10% and 90% points. Its count includes its share of the bonds, so a formally empty shell has one too.", "Energies are from the Fermi level, and states are counted down to −12 eV, or −17 for K 3p, Np 6d and Se 4p. A shell may have gaps between its marks, so its centre is a mean and needn't be a level. Weight in a distant band can pull a mark far out, and the centre too.", "In reality the 5f states of Np are much changed by spin–orbit coupling and by correlation, which are left out, so their figures are only a rough guide.", "Densities of states are of both spins, and are converged to about 5%, except beside narrow peaks and in dips. Those at the Fermi level are averaged over about 0.1 eV, so beside a steep edge they take in its tail.", "The empty d shell of K isn't projected on, though those of Ca, Sr and Ba are. So the other atoms' figures take in part of that weight, and can read up to about a fifth higher than they would beside one of those three.", "The rest of the states lies in shells that aren't named, such as most elements' outer s, or in no orbital, as between the atoms. Most metals' empty p shells aren't projected on, so their neighbours' counts and shares take in part of that weight.", "The d shell of Np is wide enough to take in part of the neighbours' states, so its weight in the filled states and at the Fermi level can be too high.", "These states are calculated without spin–orbit coupling, which would split Se 4p.", "The remaining notes are on the crystal's structure and ground state.", "A partly filled 5f shell has several states in r²SCAN, and a calculation can end in one that is up to 0.1 eV per atom above the lowest, with another gap and another ranking of the magnetic orders.", "The ground state's moments on neptunium are the spins alone, without the orbital moments that spin–orbit coupling brings. The real moments on neptunium, and their order, may be quite different, or they may vanish.", "r²SCAN puts the filled 5f levels of neptunium too high and the empty ones too low, which can close a gap.", "r²SCAN+rVV10 can give a metal moments that are too large, or that the real one lacks, and can choose the wrong order."], "structure": {"cell": {"a": 8.925, "b": 4.112, "c": 9.411, "beta": 106.18}, "sites": [["K", "2e", 0.1929, 0.25, 0.2349], ["Rh", "2e", 0.0808, 0.25, 0.5872], ["Np", "2e", 0.6769, 0.25, 0.1549], ["Se", "2e", 0.1098, 0.25, 0.8621], ["Se", "2e", 0.5509, 0.25, 0.8365], ["Se", "2e", 0.7985, 0.25, 0.4713]], "relaxed_in": "r²SCAN+rVV10", "starting_structure": "a calculated one from the Alexandria database"}, "values": {"filled_shells": {"K 3p": {"electrons_per_atom": 6.0, "centre_eV": -14.14, "lower_mark_eV": -14.3, "upper_mark_eV": -13.9}, "Rh 4d": {"electrons_per_atom": 8.1, "centre_eV": -2.62, "lower_mark_eV": -5.1, "upper_mark_eV": -0.7}, "Np 6d": {"electrons_per_atom": 2.2, "centre_eV": null, "lower_mark_eV": null, "upper_mark_eV": -1.1}, "Np 5f": {"electrons_per_atom": 4.1, "centre_eV": -0.76, "lower_mark_eV": -2.0, "upper_mark_eV": -0.3}, "Se 4p": {"electrons_per_atom": 4.5, "centre_eV": -3.1, "lower_mark_eV": -5.0, "upper_mark_eV": -1.2}}, "states_at_the_fermi_level_per_eV_per_atom": 0.34, "mean_states_per_eV_per_atom_in_ranges_from_the_fermi_level": {"−1.5 to 0 eV": 0.93, "−0.3 to 0 eV": 0.54, "0 to 0.3 eV": 0.24, "0 to 1.5 eV": 0.48}, "shares_at_the_fermi_level_percent": {"Np 5f": 33, "Rh 4d": 31, "Se 4p": 28, "Np 6d": 5, "the rest": 3}, "states_at_the_fermi_level_per_eV_per_atom_of_its_element": {"Rh 4d": 0.63, "Np 6d": 0.1, "Np 5f": 0.66, "Se 4p": 0.19}}, "ground_state": {"method": "r²SCAN+rVV10", "program": "our DFT code", "energy_above_hull_meV_per_atom": 117, "magnetic_order": "antiferromagnetic"}, "notes_on_the_results": {"notes": ["Part of Np 6d lies far down, among the s bands, which pull its lower mark down to −12.8 eV, and can pull its centre too, which comes out at −4.03 eV, so neither is given as a value.", "Within 1.5 eV of the Fermi level the density of states, per eV and atom and averaged over about 0.1 eV, is highest (1.77) at −0.65 eV. It stays above half of that from −0.83 to −0.33 eV. Within 1.5 eV of the Fermi level it is lowest (0.19) at +1.00 eV."]}, "run_times": {"this_property": ["Our DFT code, r²SCAN+rVV10 single point with density of states (24 atoms, 108 k-points, 512-point k-mesh for the density of states, spin-polarised): 9.9 min on 16 vCPUs (Intel Xeon)."]}}